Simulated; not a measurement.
{"series": "Core levels after a step on amorphous SiO₂ with 4.1 OH per nm²: GaEt₃ loses one Et after another, the first as it arrives from the gas", "what_changes": "the number of ligands already lost", "about": "These values are gathered from the members' own records, and the series may have further members that aren't given here. A pair of members is compared in the methods that have both. The methods disagree on it if two put it in opposite orders, each by more than any stated margin, and it's otherwise too close to tell if one is within that margin. Signs are counted likewise. A percentage is null where the mean size is within the margin. Agreement between methods doesn't show that they're right.", "quantities": [{"quantity": "Ga 2p3/2 binding energy from the clean face's vacuum level, in eV", "methods_and_checks": ["Plane-wave PAW DFT in VASP 6.6.1, as the difference of total energies with and without a core hole, corrected on a surface for the hole's periodic images. Each functional takes the same structure, which r²SCAN+rVV10 in our DFT code relaxed, mostly from a learned potential's proposal. Each element's binding energies are tied to one measured line, so the functionals' agreement on their size shows little, and it's their changes between members that test them. The runs have a frozen core, and on our test molecules r²SCAN's 2p shifts of Al, Si, P and S were on average 6 to 7% larger than all-electron PySCF's, by up to 0.6 eV, and some metals' were off by as large a share or more. A small shift whose initial- and final-state parts nearly cancel can be off by a larger one. A member with unlike atoms of an element gives the sort that its note names. Unless the quantity names an element, that atom can be of another element from one member to the next, as the one that binds comes first. Outside metals each face has its own zero, its vacuum level, so a change of binding energy between faces includes that of their potentials, and spectra wouldn't show it as it stands. Members can differ in their site and coverage, and their own records have the known errors."], "members": [{"member": "1", "note": "2p3/2 of Ga in C2H5Ga, bonded to C, and to 2 O of the surface; its sort is unchecked against measurements", "r²SCAN": 1124.31, "HSE06": 1124.4, "PBEsol": 1124.14}, {"member": "2", "note": "2p3/2 of Ga, bonded to 3 O of the surface; its sort is unchecked against measurements", "r²SCAN": 1125.26, "HSE06": 1125.42, "PBEsol": 1125.02}], "agreement": {"margin": 0.1, "all methods": {"on_each_member's_sign": {"agree": 2, "disagree": 0}, "on_each_pair's_order": {"agree": 1, "disagree": 0}}, "HSE06 against r²SCAN": {"on_each_member's_sign": {"agree": 2, "disagree": 0}, "on_each_pair's_order": {"agree": 1, "disagree": 0}, "mean_difference": 0.125, "mean_absolute_difference_as_percent_of_the_mean_size": 0.0, "mean_absolute_difference_in_changes_between_members_as_percent_of_their_mean_size": 7.4}, "PBEsol against r²SCAN": {"on_each_member's_sign": {"agree": 2, "disagree": 0}, "on_each_pair's_order": {"agree": 1, "disagree": 0}, "mean_difference": -0.205, "mean_absolute_difference_as_percent_of_the_mean_size": 0.0, "mean_absolute_difference_in_changes_between_members_as_percent_of_their_mean_size": 7.4}}}, {"quantity": "shift from the substrate's own line, of a surface atom that the species has changed, in eV", "methods_and_checks": ["Plane-wave PAW DFT in VASP 6.6.1, as the difference of total energies with and without a core hole, corrected on a surface for the hole's periodic images. Each functional takes the same structure, which r²SCAN+rVV10 in our DFT code relaxed, mostly from a learned potential's proposal. Each element's binding energies are tied to one measured line, so the functionals' agreement on their size shows little, and it's their changes between members that test them. The runs have a frozen core, and on our test molecules r²SCAN's 2p shifts of Al, Si, P and S were on average 6 to 7% larger than all-electron PySCF's, by up to 0.6 eV, and some metals' were off by as large a share or more. A small shift whose initial- and final-state parts nearly cancel can be off by a larger one. A member with unlike atoms of an element gives the sort that its note names. Unless the quantity names an element, that atom can be of another element from one member to the next, as the one that binds comes first. Outside metals each face has its own zero, its vacuum level, so a change of binding energy between faces includes that of their potentials, and spectra wouldn't show it as it stands. Members can differ in their site and coverage, and their own records have the known errors."], "members": [{"member": "1", "note": "1s of surface O bonded to Si, and to Ga of the species; its sort is unchecked against measurements", "r²SCAN": -0.93, "HSE06": -0.89, "PBEsol": -0.81}, {"member": "2", "note": "1s of surface O bonded to Si, and to Ga of the species; the mean of 1 at -0.95 and 2 at -0.30 in r²SCAN; its sort is unchecked against measurements", "r²SCAN": -0.51, "HSE06": -0.47, "PBEsol": -0.42}], "agreement": {"margin": 0.1, "all methods": {"on_each_member's_sign": {"agree": 2, "disagree": 0}, "on_each_pair's_order": {"agree": 1, "disagree": 0}}, "HSE06 against r²SCAN": {"on_each_member's_sign": {"agree": 2, "disagree": 0}, "on_each_pair's_order": {"agree": 1, "disagree": 0}, "mean_difference": 0.04, "mean_absolute_difference_as_percent_of_the_mean_size": 5.6, "mean_absolute_difference_in_changes_between_members_as_percent_of_their_mean_size": 0.0}, "PBEsol against r²SCAN": {"on_each_member's_sign": {"agree": 2, "disagree": 0}, "on_each_pair's_order": {"agree": 1, "disagree": 0}, "mean_difference": 0.105, "mean_absolute_difference_as_percent_of_the_mean_size": 14.6, "mean_absolute_difference_in_changes_between_members_as_percent_of_their_mean_size": 7.1}}}]}